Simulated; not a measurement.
{"formula": "Ca10Ge16B6O51", "space_group": "Pba2", "property": "a calculation that gave no result", "of": "relaxed structure and ground state", "method": {"name": "BEEF-vdW", "program": "VASP 6.6.1", "in_general": "The crystal is relaxed with density functional theory in VASP, a plane-wave PAW code, using BEEF-vdW, a nonlocal van der Waals functional that was trained on molecules, solids and surfaces, with spin. DFT starts from a learned potential's guess (PET-MAD or PET-OMat) where that lies near the starting structure, and from the starting structure too where the guess goes far. A few collinear magnetic orders are tried wherever a moment survives, and the relaxation keeps the starting symmetry unless such an order lowers it. All this is at 0 K, for perfectly ordered crystals, without zero-point energy, spin–orbit coupling or a Hubbard U. VASP gives the energies, forces and stresses, and our own optimiser moves the atoms and the cell, with the stress corrected for the finite cutoff."}, "notes": ["Its times may leave out other runs that it had begun."], "structure": {"relaxed_in": null, "starting_structure": "a measured one from the Crystallography Open Database", "before_relaxation": {"space_group": "Pba2", "cell": {"a": 15.119, "b": 26.338, "c": 4.714}, "sites": [["Ca", "4c", 0.0071, 0.0986, 0], ["Ca", "4c", 0.1161, 0.7956, 0.0095], ["Ca", "4c", 0.138, 0.6457, 0.9988], ["Ca", "4c", 0.1468, 0.2235, 0.0119], ["Ca", "4c", 0.2459, 0.9247, 0.0261], ["Ge", "4c", 0.0088, 0.7155, 0.5107], ["Ge", "4c", 0.0412, 0.4223, 0.517], ["Ge", "4c", 0.0807, 0.3461, 0.018], ["Ge", "4c", 0.1074, 0.9942, 0.511], ["Ge", "4c", 0.147, 0.5252, 0.5138], ["Ge", "4c", 0.1885, 0.1293, 0.5162], ["Ge", "4c", 0.2154, 0.0493, 0.0168], ["Ge", "4c", 0.2147, 0.3232, 0.5212], ["B", "4c", 0.0198, 0.1785, 0.4807], ["B", "4c", 0.1249, 0.8808, 0.4898], ["B", "4c", 0.2007, 0.7227, 0.5388], ["O", "2a", 0, 0, 0.6728], ["O", "4c", 0.0018, 0.3822, 0.7872], ["O", "4c", 0.0064, 0.2285, 0.3211], ["O", "4c", 0.0176, 0.6677, 0.2529], ["O", "4c", 0.0253, 0.1812, 0.7718], ["O", "4c", 0.0499, 0.854, 0.3587], ["O", "4c", 0.057, 0.5561, 0.3537], ["O", "4c", 0.0675, 0.2891, 0.7823], ["O", "4c", 0.1031, 0.158, 0.3273], ["O", "4c", 0.1071, 0.47, 0.6805], ["O", "4c", 0.1112, 0.4007, 0.2461], ["O", "4c", 0.1114, 0.7183, 0.6914], ["O", "4c", 0.1118, 0.0413, 0.2458], ["O", "4c", 0.1161, 0.9351, 0.3399], ["O", "4c", 0.1291, 0.8822, 0.7827], ["O", "4c", 0.1448, 0.0909, 0.7845], ["O", "4c", 0.1466, 0.3016, 0.2507], ["O", "4c", 0.1763, 0.3639, 0.7859], ["O", "4c", 0.1844, 0.9942, 0.7861], ["O", "4c", 0.1877, 0.5651, 0.7825], ["O", "4c", 0.2009, 0.7224, 0.2555], ["O", "4c", 0.2032, 0.8576, 0.3379], ["O", "4c", 0.2208, 0.5046, 0.2487], ["O", "4c", 0.2399, 0.7699, 0.6934], ["O", "4c", 0.2451, 0.6028, 0.2493], ["O", "4c", 0.2478, 0.1779, 0.6922]]}}, "notes_on_the_results": {"notes": ["VASP was stopped at our time limit for one cycle."]}, "run_times": {"this_calculation": ["The learned potential PET-MAD, first guess at the structure, which DFT may not use (166 atoms): 63 s on 4 vCPUs (Intel Xeon).", "VASP, BEEF-vdW single point, 2 runs (166 atoms): 2.8 h (4 k-points, spin-polarised, light settings) and 3.2 h (12 k-points) on 32 vCPUs (AMD EPYC).", "The learned potential PET-OMat, finite-difference Hessian to precondition DFT's relaxation (166 atoms): 80 s on 4 vCPUs (Intel Xeon).", "VASP, BEEF-vdW relaxation (166 atoms, 4 k-points, 4 steps): 8.2 h on 32 vCPUs (AMD EPYC).", "VASP, BEEF-vdW single point with band energies, unfinished, 3 runs (166 atoms): from 8.5 h (12 k-points) to 10 h (8 k-points) on 32 vCPUs (AMD EPYC), summing to 28 h.", "VASP, check of an input that wasn't run, unfinished: 4 s on 32 vCPUs (AMD EPYC).", "Together these used 1338 vCPU-hours."]}}